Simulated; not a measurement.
{"material": "Ti₂AlC on AlGaAs₂(001)", "family": "semiconductors under one contact", "design": {"semiconductor": "AlGaAs2", "face": "(001)", "contact": "Ti2AlC"}, "name": "Ti₂AlC on AlGaAs₂(001)", "semiconductor": "AlGaAs2", "semiconductor_face": "(001)", "contact": "Ti2AlC", "contact_structure": "MAX phase", "contact_space_group": "P6_3/mmc", "spin": "none, so any magnetic order is left out", "terminating_element": null, "segregated_element": null, "method": "Periodic cells of alternating semiconductor and contact, each with two interfaces and its own orientation of the contact, which takes the strain. The learned potential PET-MAD chose each cell's endings and arrangement. Our DFT code then relaxed all but the semiconductor's middle in r²SCAN (PAW, 480 eV). A barrier joins r²SCAN's Fermi level to the bulk's HSE06 band edges through the electrostatic potential in that middle, with spin–orbit coupling in the valence edge. It and the interface energy are means of the cell's two interfaces. The interface energy is against the bulk semiconductor and the strained contact, whose strain energy is the learned potential's, at the chemical potentials given, which are in the middle of any range that is left free, and against the pure element for any added atoms. That with no reservoir has each cell at the potentials that favour it least, of those that the two crystals allow with the difference between the two mixed elements held as given. A relaxation has settled once its forces are under 0.12 eV/Å and the next step promises under 0.03 eV, or once they are under 0.35 eV/Å and two steps have gained under 0.03 eV.", "check_against_measurements": {"summary": "The calculated electron barriers were compared with 84 published values, for cleanly laid metals and a few silicides on 16 semiconductors, and their difference between two semiconductors under one contact was 0.42 eV off (root mean square), or 0.38 eV without two partly finished cases. Diamond, SiC, GaN and ZnO were then set aside, as their barriers had been 0.6 to 1.2 eV off in separate checks of changing the contact, and on the other eleven it was 0.30 eV off, against 0.58 eV for predicting none, with barriers that were 0.16 eV too low on average, and nearly 0.4 eV on ZnS, ZnTe and CdTe. The difference between two contacts on one III–V crystal was worse than predicting none, and so was that between two nitrides or other such compounds on Si or Ge. On Ge, counting a later comparison, six of the seven contacts that were calculated under 0.35 eV measure 0.49 to 0.60. The ordered alloys, InAs, GaSb, AlSb, AlP, BP, BAs, BeTe, CdSe, the polar faces of CdS, compound contacts on any of these but Si and Ge, hole barriers, interface energies and the effect of changing the face are unchecked.", "properties": {"electron barrier": {"bar": "missed, with an error in a change of 0.42 eV, against a bar of 0.40 and 1.50 for predicting no change, once two partly finished cases are counted", "least_change_taken_as_resolved": "0.45 eV"}}, "failed": {"a barrier's change between two contacts on one III–V crystal": "an error in a change of 0.22 eV, against a bar of 0.40 and 0.17 for predicting no change", "a barrier's change between two nitrides or other such compounds on Si or Ge": "an error in a change of 0.36 eV, against a bar of 0.40 and 0.26 for predicting no change"}}, "notes": ["arsenic's chemical potential is against its layers as r²SCAN relaxed them, which lie much further apart than in grey arsenic", "every interface is clean and at 0 K; the search lets the outer 3 to 4 Å of each crystal mix, which for a reactive metal can take up most or all of the contact, as that may be only 11 Å thick", "the search is short and can miss the lowest arrangement, and the barriers have no image lowering or band bending", "the k-mesh is shifted to leave out the zone's centre, so states at a band's very edge aren't sampled; a negative barrier means that the Fermi level lies in the band, and its size is rough", "VASP supplied the band edges' small steps from the k-mesh to the true extrema, and the spin–orbit shift", "the two mixed elements' chemical potentials differ as the energies of formation of AlAs and GaAs do, or as nearly as the contact allows", "AlGaAs₂ is an ordered crystal, which stands for the alloy with equal parts", "a parent compound's calculated gap is 0.2 to 0.4 eV too narrow, so this crystal's is probably narrower than the real alloy's"], "caution": "Some of these results are doubtful; see the notes after them.", "electron_barrier_eV": 0.77, "hole_barrier_eV": 0.97, "hse06_band_gap_eV": 1.74, "interface_energy_J_per_m2": 0.33, "interface_energy_with_no_reservoir_J_per_m2": 1.09, "values_are": "means over the cells", "cells_without_a_result": 0, "barrier_standard_error_eV": 0.1, "barrier_standard_error_is": "from the 0.14 eV by which such a contact's cells usually scatter", "chemical_potentials_against_the_elements_eV": {"Al": -0.79, "Ga": -0.45, "As": -0.45, "Ti": -0.63, "C": -1.26}, "cells": [{"contact_face": "(0001)", "contact_strains_percent": [3.3, -3.5], "area_angstrom2": 96.7, "formula": "C48Al60As55Ga24Ti96", "electron_barrier_eV": 0.8, "hole_barrier_eV": 0.94, "interface_energy_J_per_m2": 0.24, "rough_electron_barriers_at_the_semiconductors_upper_and_lower_faces_from_the_field_in_its_middle_eV": [0.87, 0.73], "k_mesh": [4, 4, 1], "largest_force_eV_per_angstrom": 0.083, "relaxation_settled": true, "thickest_mixed_layer_angstrom": 0.0, "contact_atoms": 180, "contact_atoms_over_3.6_angstrom_from_the_semiconductors": 136, "structure_from_the_learned_potential": {"lattice_angstrom": [[4.015, 8.029, 0.0], [-8.029, 8.029, 0.0], [-0.626, -5.376, 49.619]], "species": ["Ti", "Ti", "Ti", "Ti", "Ti", "Ti", "Ti", "Ti", "Ti", "Ti", "Ti", "Ti", "C", "C", "C", "C", "C", "C", "C", "C", "C", "C", "C", "C", "Ti", "Ti", "Ti", "Ti", "Ti", "Ti", "Ti", "Ti", "Ti", "Ti", "Ti", "Ti", "As", "As", "As", "As", "As", "As", "As", "Al", "Al", "Al", "Al", "Al", "Al", "As", "As", "As", "As", "As", "As", "Ga", "Ga", "Ga", "Ga", "Ga", "Ga", "As", "As", "As", "As", "As", "As", "Al", "Al", "Al", "Al", "Al", "Al", "As", "As", "As", "As", "As", "As", "Ga", "Ga", "Ga", "Ga", "Ga", "Ga", "As", "As", "As", "As", "As", "As", "Al", "Al", "Al", "Al", "Al", "Al", "As", "As", "As", "As", "As", "As", "Ga", "Ga", "Ga", "Ga", "Ga", "Ga", "As", "As", "As", "As", "As", "As", "Al", "Al", "Al", "Al", "Al", "Al", "As", "As", "As", "As", "As", "As", "Ga", "Ga", "Ga", "Ga", "Ga", "Ga", "As", "As", "As", "As", "As", "As", "Ti", "Ti", "Ti", "Ti", "Ti", "Ti", "Ti", "Ti", "Ti", "Ti", "Ti", "Ti", "C", "C", "C", "C", "C", "C", "C", "C", "C", "C", "C", "C", "Ti", "Ti", "Ti", "Ti", "Ti", "Ti", "Ti", "Ti", "Ti", "Ti", "Ti", "Ti", "Al", "Al", "Al", "Al", "Al", "Al", "Al", "Al", "Al", "Al", "Al", "Al", "Ti", "Ti", "Ti", "Ti", "Ti", "Ti", "Ti", "Ti", "Ti", "Ti", "Ti", "Ti", "C", "C", "C", "C", "C", "C", "C", "C", "C", "C", "C", "C", "Ti", "Ti", "Ti", "Ti", "Ti", "Ti", "Ti", "Ti", "Ti", "Ti", "Ti", "Ti", "Al", "Al", "Al", "Al", "Al", "Al", "Al", "Al", "Al", "Al", "Al", "Al", "Ti", "Ti", "Ti", "Ti", "Ti", "Ti", "Ti", "Ti", "Ti", "Ti", "Ti", "Ti", "C", "C", "C", "C", "C", "C", "C", "C", "C", "C", "C", "C", "Ti", "Ti", "Ti", "Ti", "Ti", "Ti", "Ti", "Ti", "Ti", "Ti", "Ti", "Ti", "Al", "Al", "Al", "Al", "Al", "Al", "Al", "Al", "Al", "Al", "Al", "Al"], "cartesian_positions_angstrom": [[-4.528, 5.83, -15.748], [-1.502, 5.789, -15.75], [-0.173, 8.5, -15.739], [-3.522, 13.846, -15.721], [-1.843, 11.161, -15.722], [-3.185, 8.514, -15.72], [1.497, 5.783, -15.72], [-2.853, 3.12, -15.717], [2.839, 8.492, -15.711], [-6.198, 8.509, -15.689], [-4.848, 11.14, -15.687], [0.164, 3.108, -15.679], [-3.056, 6.716, -14.621], [-0.052, 6.659, -14.607], [-1.392, 4.016, -14.584], [-6.08, 6.741, -14.575], [-0.382, 12.077, -14.581], [2.945, 6.697, -14.574], [1.631, 4.01, -14.56], [-3.387, 12.052, -14.554], [1.277, 9.391, -14.553], [-1.71, 9.406, -14.548], [0.275, 1.355, -14.496], [-4.72, 9.393, -14.498], [-1.571, 7.605, -13.512], [-1.924, 12.988, -13.499], [-2.935, 4.952, -13.486], [1.355, 7.61, -13.485], [-4.944, 12.947, -13.447], [-4.587, 7.622, -13.425], [-3.646, 15.652, -13.409], [-1.298, 2.236, -13.378], [-3.218, 10.285, -13.371], [-0.266, 10.321, -13.375], [0.06, 4.861, -13.363], [-6.269, 10.262, -13.348], [-0.148, 8.421, -11.488], [-1.879, 3.965, -11.401], [1.866, 4.04, -11.376], [-1.973, 11.789, -11.373], [-2.891, 8.04, -11.342], [-6.13, 8.101, -11.338], [2.659, 8.128, -11.325], [-2.108, 6.019, -10.016], [-2.025, 13.976, -10.021], [2.067, 6.062, -9.974], [-1.977, 9.895, -9.876], [-1.916, 2.042, -9.864], [-6.032, 10.098, -9.869], [-0.023, 6.084, -8.639], [-4.063, 5.956, -8.546], [-3.99, 14.004, -8.537], [-4.008, 10.053, -8.494], [0.043, 10.05, -8.484], [0.039, 2.053, -8.436], [-4.032, 8.008, -7.122], [0.002, 4.101, -7.108], [0.008, 8.024, -7.104], [-3.996, 16.045, -7.096], [-4.016, 12.032, -7.06], [-0.008, 12.03, -7.058], [-2.011, 12.043, -5.651], [-6.014, 8.018, -5.67], [1.997, 4.033, -5.668], [2.015, 8.016, -5.682], [-1.997, 4.03, -5.671], [-2.013, 8.021, -5.692], [-2.007, 10.037, -4.256], [-6.022, 6.022, -4.256], [-6.022, 10.037, -4.256], [2.007, 6.022, -4.256], [2.007, 10.037, -4.256], [-2.007, 6.022, -4.256], [0.0, 10.037, -2.844], [-4.015, 6.022, -2.844], [-4.015, 10.037, -2.844], [-4.015, 14.051, -2.844], [0.0, 2.007, -2.844], [0.0, 6.022, -2.844], [0.0, 12.044, -1.422], [-4.015, 8.029, -1.422], [-4.015, 12.044, -1.422], [0.0, 0.0, -1.422], [0.0, 4.015, -1.422], [0.0, 8.029, -1.422], [-2.007, 12.044, 0.0], [-6.022, 8.029, 0.0], [2.007, 4.015, 0.0], [2.007, 8.029, 0.0], [-2.007, 4.015, 0.0], [-2.007, 8.029, 0.0], [-2.007, 10.037, 1.411], [-6.022, 6.022, 1.411], [-6.022, 10.037, 1.411], [2.007, 6.022, 1.411], [2.007, 10.037, 1.411], [-2.007, 6.022, 1.411], [0.0, 10.037, 2.822], [-4.015, 6.022, 2.822], [-4.015, 10.037, 2.822], [-4.015, 14.051, 2.822], [0.0, 2.007, 2.822], [0.0, 6.022, 2.822], [0.0, 12.044, 4.245], [-4.015, 8.029, 4.245], [-4.015, 12.044, 4.245], [0.0, 0.0, 4.245], [0.0, 4.015, 4.245], [0.0, 8.029, 4.245], [-1.997, 12.067, 5.703], [-6.014, 8.022, 5.684], [2.013, 3.962, 5.656], [2.01, 8.003, 5.65], [-2.024, 4.099, 5.67], [-2.013, 8.026, 5.676], [-2.005, 2.041, 6.947], [2.01, 5.966, 7.028], [-2.123, 10.031, 7.079], [-5.902, 10.01, 7.122], [-6.001, 6.049, 7.149], [-2.051, 6.075, 7.175], [0.013, 9.997, 8.321], [-0.029, 2.014, 8.353], [-4.049, 13.961, 8.49], [0.028, 5.94, 8.495], [-3.987, 9.738, 8.609], [-4.036, 6.091, 8.716], [3.846, 8.03, 9.691], [0.118, 8.026, 9.716], [-3.971, 11.836, 9.767], [0.009, 11.92, 9.772], [-0.002, 3.907, 9.895], [-4.012, 7.118, 11.038], [-5.964, 11.743, 11.286], [-2.063, 3.887, 11.305], [1.979, 8.202, 11.322], [-1.954, 11.863, 11.322], [-1.549, 8.367, 11.384], [-6.571, 8.286, 11.403], [0.871, 2.209, 13.272], [-4.247, 10.295, 13.272], [-3.906, 4.9, 13.278], [1.809, 10.23, 13.282], [-1.255, 10.239, 13.293], [0.411, 7.605, 13.307], [3.503, 7.604, 13.32], [-0.912, 4.913, 13.345], [-2.862, 12.977, 13.38], [-2.596, 7.55, 13.392], [2.131, 4.965, 13.4], [-5.516, 7.552, 13.414], [-0.648, 1.342, 14.421], [0.324, 9.36, 14.43], [-2.698, 9.372, 14.448], [0.674, 4.016, 14.449], [-4.345, 12.048, 14.452], [-5.666, 9.381, 14.463], [-2.339, 4.003, 14.484], [2.002, 6.735, 14.493], [-1.021, 6.682, 14.497], [-1.343, 12.042, 14.498], [-2.996, 14.729, 14.535], [-4.009, 6.643, 14.567], [0.21, 11.128, 15.598], [-0.776, 3.102, 15.598], [1.888, 8.488, 15.613], [-2.81, 11.136, 15.618], [-5.806, 11.149, 15.621], [0.543, 5.803, 15.628], [-1.131, 8.477, 15.629], [-7.142, 8.494, 15.634], [-4.135, 8.487, 15.646], [-4.475, 13.835, 15.646], [-2.461, 5.766, 15.653], [-5.471, 5.771, 15.676], [-1.255, 10.245, 17.901], [0.415, 7.581, 17.9], [2.085, 4.893, 17.909], [-4.27, 10.253, 17.908], [-2.593, 7.575, 17.915], [-0.908, 4.878, 17.908], [0.748, 2.228, 17.902], [-5.61, 7.584, 17.92], [-3.921, 4.863, 17.917], [1.757, 10.251, 17.897], [3.424, 7.586, 17.904], [-2.937, 12.907, 17.916], [-1.126, 8.468, 20.189], [0.548, 5.792, 20.188], [-5.809, 11.145, 20.191], [-4.137, 8.468, 20.191], [-2.462, 5.789, 20.189], [-0.791, 3.114, 20.191], [-7.149, 8.47, 20.19], [-5.474, 5.79, 20.188], [0.213, 11.141, 20.192], [1.885, 8.469, 20.188], [-4.472, 13.822, 20.188], [-2.798, 11.142, 20.192], [-2.676, 9.364, 21.337], [-1.003, 6.687, 21.335], [0.669, 4.012, 21.336], [-5.688, 9.365, 21.337], [-4.014, 6.687, 21.334], [-2.341, 4.01, 21.337], [-0.67, 1.335, 21.336], [-3.011, 14.718, 21.334], [-1.338, 12.04, 21.337], [0.335, 9.363, 21.337], [2.007, 6.689, 21.334], [-4.349, 12.041, 21.336], [-1.216, 10.262, 22.488], [0.457, 7.585, 22.486], [2.129, 4.91, 22.486], [-4.228, 10.262, 22.487], [-2.554, 7.585, 22.486], [-0.882, 4.909, 22.486], [0.791, 2.233, 22.487], [-5.566, 7.585, 22.485], [-3.893, 4.909, 22.486], [-2.22, 2.232, 22.487], [3.468, 7.586, 22.485], [-2.889, 12.939, 22.486], [-1.09, 8.488, 24.768], [0.582, 5.813, 24.767], [-5.775, 11.165, 24.768], [-4.102, 8.488, 24.767], [-2.429, 5.813, 24.767], [-0.756, 3.136, 24.768], [-7.113, 8.488, 24.767], [-5.44, 5.813, 24.767], [0.248, 11.165, 24.768], [1.92, 8.488, 24.768], [-4.437, 13.842, 24.767], [-2.764, 11.165, 24.767], [-1.223, 10.26, 27.047], [0.45, 7.584, 27.048], [2.122, 4.906, 27.046], [-4.234, 10.26, 27.047], [-2.561, 7.584, 27.047], [-0.888, 4.907, 27.047], [0.785, 2.23, 27.048], [-5.572, 7.584, 27.046], [-3.899, 4.908, 27.046], [-2.226, 2.23, 27.048], [3.461, 7.584, 27.047], [-2.896, 12.936, 27.045], [-2.683, 9.363, 28.195], [-1.01, 6.687, 28.194], [0.663, 4.009, 28.194], [-5.694, 9.362, 28.195], [-4.021, 6.687, 28.194], [-2.348, 4.01, 28.194], [-0.675, 1.332, 28.196], [-3.017, 14.715, 28.193], [-1.345, 12.04, 28.193], [0.329, 9.363, 28.196], [2.002, 6.685, 28.194], [-4.356, 12.038, 28.193], [-1.132, 8.466, 29.346], [0.542, 5.786, 29.342], [-5.816, 11.14, 29.345], [-4.143, 8.466, 29.346], [-2.47, 5.789, 29.343], [-0.797, 3.111, 29.345], [-7.152, 8.462, 29.345], [-5.482, 5.788, 29.342], [0.205, 11.144, 29.344], [1.88, 8.463, 29.346], [-4.476, 13.814, 29.341], [-2.806, 11.143, 29.344], [-1.275, 10.269, 31.627], [0.41, 7.551, 31.615], [2.091, 4.884, 31.631], [-4.274, 10.255, 31.635], [-2.607, 7.565, 31.618], [-0.929, 4.891, 31.622], [0.747, 2.211, 31.625], [-5.607, 7.551, 31.628], [-3.945, 4.898, 31.627], [1.741, 10.252, 31.618], [3.434, 7.537, 31.623], [-2.935, 12.92, 31.637]]}, "structure_relaxed_in_r2scan": {"lattice_angstrom": [[4.015, 8.029, 0.0], [-8.029, 8.029, 0.0], [-0.612, -5.368, 49.582]], "species": ["Ti", "Ti", "Ti", "Ti", "Ti", "Ti", "Ti", "Ti", "Ti", "Ti", "Ti", "Ti", "C", "C", "C", "C", "C", "C", "C", "C", "C", "C", "C", "C", "Ti", "Ti", "Ti", "Ti", "Ti", "Ti", "Ti", "Ti", "Ti", "Ti", "Ti", "Ti", "As", "As", "As", "As", "As", "As", "As", "Al", "Al", "Al", "Al", "Al", "Al", "As", "As", "As", "As", "As", "As", "Ga", "Ga", "Ga", "Ga", "Ga", "Ga", "As", "As", "As", "As", "As", "As", "Al", "Al", "Al", "Al", "Al", "Al", "As", "As", "As", "As", "As", "As", "Ga", "Ga", "Ga", "Ga", "Ga", "Ga", "As", "As", "As", "As", "As", "As", "Al", "Al", "Al", "Al", "Al", "Al", "As", "As", "As", "As", "As", "As", "Ga", "Ga", "Ga", "Ga", "Ga", "Ga", "As", "As", "As", "As", "As", "As", "Al", "Al", "Al", "Al", "Al", "Al", "As", "As", "As", "As", "As", "As", "Ga", "Ga", "Ga", "Ga", "Ga", "Ga", "As", "As", "As", "As", "As", "As", "Ti", "Ti", "Ti", "Ti", "Ti", "Ti", "Ti", "Ti", "Ti", "Ti", "Ti", "Ti", "C", "C", "C", "C", "C", "C", "C", "C", "C", "C", "C", "C", "Ti", "Ti", "Ti", "Ti", "Ti", "Ti", "Ti", "Ti", "Ti", "Ti", "Ti", "Ti", "Al", "Al", "Al", "Al", "Al", "Al", "Al", "Al", "Al", "Al", "Al", "Al", "Ti", "Ti", "Ti", "Ti", "Ti", "Ti", "Ti", "Ti", "Ti", "Ti", "Ti", "Ti", "C", "C", "C", "C", "C", "C", "C", "C", "C", "C", "C", "C", "Ti", "Ti", "Ti", "Ti", "Ti", "Ti", "Ti", "Ti", "Ti", "Ti", "Ti", "Ti", "Al", "Al", "Al", "Al", "Al", "Al", "Al", "Al", "Al", "Al", "Al", "Al", "Ti", "Ti", "Ti", "Ti", "Ti", "Ti", "Ti", "Ti", "Ti", "Ti", "Ti", "Ti", "C", "C", "C", "C", "C", "C", "C", "C", "C", "C", "C", "C", "Ti", "Ti", "Ti", "Ti", "Ti", "Ti", "Ti", "Ti", "Ti", "Ti", "Ti", "Ti", "Al", "Al", "Al", "Al", "Al", "Al", "Al", "Al", "Al", "Al", "Al", "Al"], "cartesian_positions_angstrom": [[-4.524, 5.833, -15.734], [-1.495, 5.79, -15.732], [-0.166, 8.5, -15.703], [-3.515, 13.846, -15.701], [-1.839, 11.165, -15.696], [-3.18, 8.516, -15.688], [1.504, 5.786, -15.7], [-2.852, 3.116, -15.688], [2.845, 8.483, -15.678], [-6.187, 8.506, -15.664], [-4.85, 11.146, -15.665], [0.162, 3.104, -15.661], [-3.051, 6.718, -14.597], [-0.045, 6.658, -14.569], [-1.393, 4.02, -14.562], [-6.072, 6.738, -14.556], [-0.386, 12.083, -14.558], [2.948, 6.697, -14.536], [1.627, 4.018, -14.542], [-3.387, 12.057, -14.535], [1.285, 9.381, -14.5], [-1.71, 9.399, -14.509], [0.282, 1.334, -14.463], [-4.725, 9.391, -14.453], [-1.57, 7.583, -13.484], [-1.932, 12.994, -13.468], [-2.95, 4.962, -13.483], [1.369, 7.583, -13.44], [-4.941, 12.954, -13.429], [-4.589, 7.598, -13.409], [-3.622, 15.625, -13.38], [-1.288, 2.242, -13.359], [-3.22, 10.298, -13.36], [-0.271, 10.327, -13.353], [0.059, 4.863, -13.373], [-6.285, 10.281, -13.338], [-0.164, 8.416, -11.472], [-1.938, 3.931, -11.41], [1.845, 4.024, -11.372], [-1.98, 11.755, -11.363], [-2.884, 8.037, -11.321], [-6.069, 8.133, -11.337], [2.728, 8.134, -11.318], [-2.137, 5.996, -10.038], [-2.038, 13.956, -10.087], [2.055, 6.075, -10.023], [-1.967, 9.884, -9.871], [-1.92, 2.023, -9.874], [-6.021, 10.107, -9.866], [-0.034, 6.088, -8.658], [-4.088, 5.963, -8.555], [-3.999, 14.014, -8.561], [-3.996, 10.052, -8.478], [0.045, 10.044, -8.466], [0.036, 2.052, -8.432], [-4.041, 8.0, -7.124], [0.005, 4.106, -7.115], [0.003, 8.017, -7.099], [-3.998, 16.035, -7.106], [-4.014, 12.049, -7.072], [-0.011, 12.038, -7.06], [-2.014, 12.046, -5.651], [-6.021, 8.018, -5.67], [2.0, 4.036, -5.671], [2.015, 8.014, -5.682], [-1.997, 4.034, -5.674], [-2.02, 8.02, -5.69], [-2.007, 10.037, -4.256], [-6.022, 6.022, -4.256], [-6.022, 10.037, -4.256], [2.007, 6.022, -4.256], [2.007, 10.037, -4.256], [-2.007, 6.022, -4.256], [0.0, 10.037, -2.844], [-4.015, 6.022, -2.844], [-4.015, 10.037, -2.844], [-4.015, 14.051, -2.844], [0.0, 2.007, -2.844], [0.0, 6.022, -2.844], [0.0, 12.044, -1.422], [-4.015, 8.029, -1.422], [-4.015, 12.044, -1.422], [0.0, 0.0, -1.422], [0.0, 4.015, -1.422], [0.0, 8.029, -1.422], [-2.007, 12.044, 0.0], [-6.022, 8.029, 0.0], [2.007, 4.015, 0.0], [2.007, 8.029, 0.0], [-2.007, 4.015, 0.0], [-2.007, 8.029, 0.0], [-2.007, 10.037, 1.411], [-6.022, 6.022, 1.411], [-6.022, 10.037, 1.411], [2.007, 6.022, 1.411], [2.007, 10.037, 1.411], [-2.007, 6.022, 1.411], [0.0, 10.037, 2.822], [-4.015, 6.022, 2.822], [-4.015, 10.037, 2.822], [-4.015, 14.051, 2.822], [0.0, 2.007, 2.822], [0.0, 6.022, 2.822], [0.0, 12.044, 4.245], [-4.015, 8.029, 4.245], [-4.015, 12.044, 4.245], [0.0, 0.0, 4.245], [0.0, 4.015, 4.245], [0.0, 8.029, 4.245], [-1.998, 12.071, 5.693], [-6.016, 8.026, 5.682], [2.011, 3.971, 5.649], [2.01, 8.007, 5.642], [-2.022, 4.097, 5.657], [-2.013, 8.024, 5.67], [-2.001, 2.043, 6.946], [2.015, 5.974, 7.03], [-2.125, 10.035, 7.074], [-5.895, 10.023, 7.122], [-5.997, 6.05, 7.155], [-2.056, 6.067, 7.174], [0.012, 9.992, 8.308], [-0.023, 2.03, 8.348], [-4.048, 13.976, 8.495], [0.031, 5.948, 8.482], [-3.982, 9.759, 8.614], [-4.035, 6.088, 8.726], [3.832, 8.052, 9.692], [0.119, 8.03, 9.717], [-3.975, 11.864, 9.8], [0.012, 11.903, 9.772], [0.002, 3.925, 9.903], [-4.033, 7.097, 11.084], [-5.975, 11.701, 11.278], [-2.058, 3.864, 11.301], [1.975, 8.172, 11.318], [-1.931, 11.846, 11.324], [-1.545, 8.342, 11.384], [-6.582, 8.27, 11.406], [0.87, 2.21, 13.286], [-4.242, 10.266, 13.282], [-3.908, 4.898, 13.294], [1.803, 10.232, 13.296], [-1.24, 10.238, 13.308], [0.415, 7.615, 13.318], [3.509, 7.611, 13.337], [-0.919, 4.924, 13.332], [-2.858, 12.983, 13.361], [-2.596, 7.549, 13.392], [2.126, 4.979, 13.376], [-5.51, 7.546, 13.413], [-0.646, 1.345, 14.412], [0.33, 9.354, 14.434], [-2.682, 9.366, 14.442], [0.682, 4.023, 14.425], [-4.345, 12.043, 14.412], [-5.664, 9.377, 14.458], [-2.336, 4.009, 14.473], [2.009, 6.744, 14.486], [-1.019, 6.688, 14.482], [-1.342, 12.044, 14.486], [-2.988, 14.735, 14.525], [-4.002, 6.634, 14.568], [0.216, 11.132, 15.598], [-0.768, 3.111, 15.591], [1.9, 8.486, 15.609], [-2.804, 11.138, 15.605], [-5.8, 11.16, 15.607], [0.552, 5.805, 15.615], [-1.127, 8.476, 15.635], [-7.129, 8.495, 15.636], [-4.125, 8.483, 15.648], [-4.468, 13.839, 15.633], [-2.449, 5.764, 15.653], [-5.468, 5.772, 15.672], [-1.301, 10.238, 17.889], [0.396, 7.554, 17.891], [2.057, 4.88, 17.892], [-4.306, 10.24, 17.892], [-2.622, 7.546, 17.906], [-0.933, 4.859, 17.9], [0.717, 2.216, 17.889], [-5.646, 7.562, 17.909], [-3.948, 4.846, 17.908], [1.73, 10.241, 17.886], [3.392, 7.565, 17.895], [-2.973, 12.89, 17.903], [-1.122, 8.47, 20.179], [0.55, 5.794, 20.181], [-5.807, 11.148, 20.18], [-4.134, 8.469, 20.18], [-2.459, 5.791, 20.18], [-0.787, 3.117, 20.182], [-7.146, 8.472, 20.179], [-5.471, 5.793, 20.178], [0.215, 11.143, 20.182], [1.887, 8.472, 20.179], [-4.469, 13.824, 20.179], [-2.797, 11.146, 20.181], [-2.677, 9.365, 21.327], [-1.004, 6.69, 21.327], [0.669, 4.014, 21.329], [-5.688, 9.367, 21.326], [-4.015, 6.689, 21.327], [-2.342, 4.013, 21.327], [-0.67, 1.337, 21.328], [-3.011, 14.72, 21.325], [-1.339, 12.043, 21.327], [0.334, 9.365, 21.329], [2.007, 6.691, 21.326], [-4.35, 12.044, 21.328], [-1.222, 10.262, 22.476], [0.453, 7.586, 22.476], [2.125, 4.911, 22.476], [-4.232, 10.262, 22.476], [-2.558, 7.586, 22.475], [-0.887, 4.91, 22.477], [0.788, 2.233, 22.475], [-5.57, 7.586, 22.475], [-3.897, 4.909, 22.476], [-2.224, 2.234, 22.476], [3.464, 7.587, 22.475], [-2.894, 12.94, 22.475], [-1.054, 8.504, 24.76], [0.62, 5.828, 24.761], [-5.739, 11.184, 24.76], [-4.063, 8.504, 24.76], [-2.392, 5.828, 24.76], [-0.719, 3.153, 24.761], [-7.075, 8.504, 24.76], [-5.404, 5.828, 24.759], [0.284, 11.183, 24.76], [1.958, 8.503, 24.761], [-4.401, 13.858, 24.76], [-2.725, 11.182, 24.76], [-1.221, 10.262, 27.045], [0.451, 7.586, 27.047], [2.123, 4.908, 27.045], [-4.233, 10.262, 27.045], [-2.56, 7.586, 27.045], [-0.887, 4.908, 27.046], [0.785, 2.232, 27.046], [-5.571, 7.585, 27.045], [-3.898, 4.909, 27.045], [-2.226, 2.232, 27.046], [3.462, 7.585, 27.046], [-2.895, 12.938, 27.045], [-2.679, 9.366, 28.192], [-1.006, 6.689, 28.193], [0.667, 4.011, 28.194], [-5.69, 9.365, 28.192], [-4.017, 6.689, 28.191], [-2.344, 4.012, 28.193], [-0.67, 1.335, 28.194], [-3.013, 14.717, 28.192], [-1.341, 12.042, 28.191], [0.333, 9.365, 28.195], [2.006, 6.688, 28.193], [-4.352, 12.041, 28.192], [-1.126, 8.47, 29.341], [0.548, 5.791, 29.338], [-5.807, 11.144, 29.341], [-4.136, 8.469, 29.339], [-2.463, 5.793, 29.339], [-0.79, 3.115, 29.341], [-7.145, 8.467, 29.34], [-5.474, 5.792, 29.338], [0.213, 11.148, 29.339], [1.889, 8.467, 29.343], [-4.47, 13.819, 29.339], [-2.798, 11.147, 29.34], [-1.302, 10.255, 31.62], [0.381, 7.544, 31.609], [2.059, 4.868, 31.63], [-4.291, 10.237, 31.629], [-2.631, 7.56, 31.612], [-0.952, 4.874, 31.622], [0.727, 2.191, 31.624], [-5.623, 7.542, 31.619], [-3.972, 4.887, 31.624], [1.714, 10.239, 31.618], [3.412, 7.528, 31.616], [-2.959, 12.906, 31.633]]}}, {"contact_face": "(0001)", "contact_strains_percent": [-1.7, -5.4], "area_angstrom2": 112.8, "formula": "C60Al73As65Ga28Ti121", "electron_barrier_eV": 0.75, "hole_barrier_eV": 0.99, "interface_energy_J_per_m2": 0.42, "rough_electron_barriers_at_the_semiconductors_upper_and_lower_faces_from_the_field_in_its_middle_eV": [0.67, 0.83], "k_mesh": [4, 2, 1], "largest_force_eV_per_angstrom": 0.077, "relaxation_settled": true, "thickest_mixed_layer_angstrom": 0.3, "contact_atoms": 226, "contact_atoms_over_3.6_angstrom_from_the_semiconductors": 177, "structure_from_the_learned_potential": {"lattice_angstrom": [[4.015, 8.029, 0.0], [-12.044, 4.015, 0.0], [1.407, 0.914, 50.174]], "species": ["Ti", "Ti", "Ti", "Ti", "Ti", "Ti", "Ti", "Ti", "Ti", "Ti", "Ti", "Ti", "Ti", "Ti", "Ti", "C", "C", "C", "C", "C", "C", "C", "C", "C", "C", "C", "C", "C", "C", "C", "Ti", "Ti", "Ti", "Ti", "Ti", "Ti", "Ti", "Ti", "Ti", "Ti", "Ti", "Ti", "Ti", "Ti", "Ti", "As", "As", "As", "As", "As", "As", "As", "As", "As", "Al", "Al", "Al", "Al", "Al", "Al", "Al", "As", "As", "As", "As", "As", "As", "As", "Ga", "Ga", "Ga", "Ga", "Ga", "Ga", "Ga", "As", "As", "As", "As", "As", "As", "As", "Al", "Al", "Al", "Al", "Al", "Al", "Al", "As", "As", "As", "As", "As", "As", "As", "Ga", "Ga", "Ga", "Ga", "Ga", "Ga", "Ga", "As", "As", "As", "As", "As", "As", "As", "Al", "Al", "Al", "Al", "Al", "Al", "Al", "As", "As", "As", "As", "As", "As", "As", "Ga", "Ga", "Ga", "Ga", "Ga", "Ga", "Ga", "As", "As", "As", "As", "As", "As", "As", "Al", "Al", "Al", "Al", "Al", "Al", "Al", "As", "As", "As", "As", "As", "As", "As", "Ga", "Ga", "Ga", "Ga", "Ga", "Ga", "Ga", "Ti", "As", "As", "As", "As", "As", "As", "As", "Ti", "Ti", "Ti", "Ti", "Ti", "Ti", "Ti", "Ti", "Ti", "Ti", "Ti", "Ti", "Ti", "Ti", "Ti", "C", "C", "C", "C", "C", "C", "C", "C", "C", "C", "C", "C", "C", "C", "C", "Ti", "Ti", "Ti", "Ti", "Ti", "Ti", "Ti", "Ti", "Ti", "Ti", "Ti", "Ti", "Ti", "Ti", "Ti", "Al", "Al", "Al", "Al", "Al", "Al", "Al", "Al", "Al", "Al", "Al", "Al", "Al", "Al", "Al", "Ti", "Ti", "Ti", "Ti", "Ti", "Ti", "Ti", "Ti", "Ti", "Ti", "Ti", "Ti", "Ti", "Ti", "Ti", "C", "C", "C", "C", "C", "C", "C", "C", "C", "C", "C", "C", "C", "C", "C", "Ti", "Ti", "Ti", "Ti", "Ti", "Ti", "Ti", "Ti", "Ti", "Ti", "Ti", "Ti", "Ti", "Ti", "Ti", "Al", "Al", "Al", "Al", "Al", "Al", "Al", "Al", "Al", "Al", "Al", "Al", "Al", "Al", "Al", "Ti", "Ti", "Ti", "Ti", "Ti", "Ti", "Ti", "Ti", "Ti", "Ti", "Ti", "Ti", "Ti", "Ti", "Ti", "C", "C", "C", "C", "C", "C", "C", "C", "C", "C", "C", "C", "C", "C", "C", "Ti", "Ti", "Ti", "Ti", "Ti", "Ti", "Ti", "Ti", "Ti", "Ti", "Ti", "Ti", "Ti", "Ti", "Ti", "Al", "Al", "Al", "Al", "Al", "Al", "Al", "Al", "Al", "Al", "Al", "Al", "Al", "Al", "Al"], "cartesian_positions_angstrom": [[-2.145, 6.776, -15.858], [-0.827, 9.486, -15.836], [-5.103, 6.513, -15.835], [-3.768, 9.25, -15.832], [-10.986, 5.977, -15.817], [-1.891, 1.684, -15.823], [-0.55, 4.387, -15.825], [-3.505, 4.126, -15.819], [-6.708, 8.958, -15.8], [0.804, 7.044, -15.805], [-8.042, 6.254, -15.798], [-9.652, 8.682, -15.797], [-8.303, 11.333, -15.774], [-9.362, 3.596, -15.769], [-6.443, 3.876, -15.773], [-3.673, 7.501, -14.746], [-0.732, 7.758, -14.7], [-6.619, 7.241, -14.669], [-0.474, 2.661, -14.67], [-9.574, 6.982, -14.65], [-3.42, 2.402, -14.66], [2.209, 8.024, -14.618], [-2.077, 5.102, -14.628], [-6.358, 2.189, -14.614], [-10.902, 4.292, -14.598], [0.853, 5.369, -14.593], [-5.274, 9.94, -14.583], [-8.237, 9.647, -14.572], [-5.009, 4.849, -14.578], [-7.954, 4.585, -14.538], [-2.274, 8.48, -13.586], [-5.164, 8.199, -13.538], [-1.997, 3.382, -13.532], [0.914, 3.664, -13.491], [-8.14, 7.941, -13.455], [-9.516, 5.315, -13.448], [0.646, 8.721, -13.452], [-4.898, 3.151, -13.444], [-6.796, 10.632, -13.424], [-3.573, 5.856, -13.428], [-0.69, 6.085, -13.413], [-0.402, 0.975, -13.401], [-6.523, 5.596, -13.398], [2.272, 6.331, -13.378], [-7.864, 2.904, -13.342], [-3.651, 7.992, -11.441], [-0.637, 4.129, -11.422], [-3.379, 4.032, -11.4], [-9.883, 3.9, -11.368], [-0.959, 8.1, -11.384], [2.221, 8.095, -11.363], [-6.331, 3.916, -11.344], [-9.717, 8.15, -11.34], [-6.532, 7.967, -11.331], [-1.996, 6.03, -10.173], [-2.015, 2.17, -10.058], [-9.982, 6.025, -9.966], [-1.982, 9.934, -9.927], [-6.1, 5.956, -9.877], [-6.079, 9.969, -9.873], [2.032, 6.123, -9.846], [0.004, 2.038, -8.6], [-3.985, 6.014, -8.583], [-0.049, 6.063, -8.552], [-4.017, 9.979, -8.522], [-3.976, 2.029, -8.513], [-8.063, 5.985, -8.456], [-8.033, 10.078, -8.44], [0.014, 4.048, -7.143], [-3.996, 4.036, -7.11], [0.005, 8.04, -7.102], [-4.019, 7.975, -7.1], [0.001, 0.076, -7.082], [-8.033, 3.956, -7.069], [-8.041, 8.029, -7.059], [-10.04, 4.016, -5.662], [1.99, 4.015, -5.671], [-6.006, 4.012, -5.678], [-6.018, 8.022, -5.669], [2.006, 8.038, -5.67], [-1.986, 4.018, -5.686], [-2.009, 8.027, -5.676], [-6.022, 10.037, -4.256], [-10.037, 6.022, -4.256], [-6.022, 2.007, -4.256], [-6.022, 6.022, -4.256], [2.007, 6.022, -4.256], [-2.007, 2.007, -4.256], [-2.007, 6.022, -4.256], [-4.015, 10.037, -2.844], [-8.029, 6.022, -2.844], [-4.015, 2.007, -2.844], [-4.015, 6.022, -2.844], [-8.029, 10.037, -2.844], [0.0, 2.007, -2.844], [0.0, 6.022, -2.844], [-8.029, 4.015, -1.422], [-8.029, 8.029, -1.422], [-4.015, 4.015, -1.422], [-4.015, 8.029, -1.422], [0.0, 0.0, -1.422], [0.0, 4.015, -1.422], [0.0, 8.029, -1.422], [-10.037, 4.015, 0.0], [2.007, 4.015, 0.0], [-6.022, 4.015, 0.0], [-6.022, 8.029, 0.0], [2.007, 8.029, 0.0], [-2.007, 4.015, 0.0], [-2.007, 8.029, 0.0], [-6.022, 10.037, 1.411], [-10.037, 6.022, 1.411], [-6.022, 2.007, 1.411], [-6.022, 6.022, 1.411], [2.007, 6.022, 1.411], [-2.007, 2.007, 1.411], [-2.007, 6.022, 1.411], [-4.015, 10.037, 2.822], [-8.029, 6.022, 2.822], [-4.015, 2.007, 2.822], [-4.015, 6.022, 2.822], [-8.029, 10.037, 2.822], [0.0, 2.007, 2.822], [0.0, 6.022, 2.822], [-8.029, 4.015, 4.245], [-8.029, 8.029, 4.245], [-4.015, 4.015, 4.245], [-4.015, 8.029, 4.245], [0.0, 0.0, 4.245], [0.0, 4.015, 4.245], [0.0, 8.029, 4.245], [-10.042, 3.978, 5.671], [2.008, 4.005, 5.663], [-6.018, 3.994, 5.678], [-6.007, 8.055, 5.721], [2.005, 8.008, 5.664], [-2.013, 4.048, 5.652], [-2.009, 8.092, 5.706], [-2.062, 2.019, 6.995], [-9.938, 5.994, 7.035], [-1.974, 6.061, 7.052], [1.975, 6.0, 7.07], [-6.07, 6.002, 7.069], [-5.982, 10.062, 7.182], [-2.058, 10.083, 7.194], [-0.016, 2.084, 8.32], [-3.981, 6.028, 8.418], [-8.017, 5.534, 8.461], [-8.074, 9.924, 8.504], [-3.995, 1.962, 8.515], [-0.004, 6.002, 8.548], [-4.032, 10.138, 8.772], [-0.164, 0.096, 9.607], [-8.05, 7.469, 9.722], [-3.805, 4.032, 9.77], [-4.055, 7.967, 9.875], [0.041, 3.945, 9.906], [-0.046, 8.008, 9.98], [-7.973, 3.135, 11.124], [-8.279, 9.625, 11.173], [2.061, 7.972, 11.332], [-6.15, 7.875, 11.34], [-10.02, 7.569, 11.346], [-1.935, 3.884, 11.381], [-2.073, 8.113, 11.386], [-10.68, 4.016, 11.451], [-5.434, 4.402, 11.473], [-8.072, 6.266, 13.364], [-1.913, 1.688, 13.379], [-10.979, 5.942, 13.396], [-5.177, 6.433, 13.407], [-0.904, 9.418, 13.405], [-3.803, 9.111, 13.409], [0.8, 6.997, 13.427], [-3.569, 4.022, 13.432], [-8.334, 11.288, 13.452], [-2.188, 6.664, 13.452], [-0.545, 4.295, 13.469], [-9.393, 3.485, 13.483], [-6.537, 3.748, 13.502], [-6.755, 8.918, 13.545], [-9.657, 8.664, 13.567], [0.671, 8.708, 14.546], [-9.482, 5.234, 14.568], [-0.391, 0.966, 14.582], [-6.573, 5.491, 14.59], [-3.634, 5.722, 14.59], [-0.652, 6.006, 14.596], [-2.276, 8.402, 14.616], [-1.996, 3.353, 14.631], [-5.212, 8.139, 14.644], [-4.973, 3.055, 14.644], [-8.147, 7.895, 14.671], [0.962, 3.605, 14.67], [2.284, 6.334, 14.681], [-6.824, 10.599, 14.694], [-7.907, 2.763, 14.692], [-0.733, 7.712, 15.771], [-3.42, 2.355, 15.78], [-3.689, 7.418, 15.79], [2.195, 8.03, 15.797], [-7.982, 4.518, 15.799], [-0.473, 2.632, 15.801], [-5.043, 4.765, 15.801], [-10.915, 4.277, 15.809], [-2.092, 5.034, 15.803], [-6.629, 7.165, 15.816], [-9.562, 6.904, 15.819], [-2.356, 10.092, 15.82], [0.854, 5.322, 15.831], [-5.299, 9.839, 15.844], [-8.245, 9.612, 15.871], [-8.318, 11.315, 18.116], [-10.994, 5.945, 18.117], [-1.897, 1.666, 18.109], [-0.817, 9.411, 18.104], [-9.664, 8.611, 18.126], [-0.563, 4.332, 18.111], [-3.506, 4.059, 18.102], [-6.45, 3.793, 18.11], [-9.388, 3.538, 18.116], [0.782, 7.022, 18.108], [-2.157, 6.74, 18.104], [-5.104, 6.465, 18.11], [-8.048, 6.2, 18.117], [-3.768, 9.133, 18.116], [-6.712, 8.873, 18.129], [2.2, 7.986, 20.42], [-0.477, 2.631, 20.421], [-3.421, 2.362, 20.419], [-2.349, 10.122, 20.418], [0.861, 5.308, 20.418], [-2.083, 5.038, 20.417], [-5.026, 4.769, 20.418], [-7.969, 4.503, 20.422], [-10.913, 4.238, 20.422], [-0.744, 7.716, 20.42], [-3.687, 7.445, 20.42], [-6.631, 7.178, 20.423], [-9.575, 6.912, 20.423], [-5.293, 9.856, 20.419], [-8.238, 9.591, 20.418], [-0.394, 0.933, 21.599], [0.944, 3.61, 21.598], [-2.001, 3.341, 21.597], [-4.945, 3.072, 21.597], [2.282, 6.286, 21.597], [-0.663, 6.017, 21.597], [-3.606, 5.748, 21.597], [-6.549, 5.48, 21.599], [-9.494, 5.214, 21.6], [0.676, 8.694, 21.598], [-2.268, 8.425, 21.597], [-5.211, 8.158, 21.598], [-8.156, 7.892, 21.598], [-7.888, 2.804, 21.597], [-6.818, 10.568, 21.597], [-8.343, 11.281, 22.782], [-11.019, 5.928, 22.783], [-1.92, 1.646, 22.783], [-0.849, 9.407, 22.782], [-9.681, 8.605, 22.781], [-0.582, 4.322, 22.782], [-3.526, 4.053, 22.782], [-6.469, 3.785, 22.782], [-9.413, 3.518, 22.782], [0.757, 6.999, 22.782], [-2.187, 6.73, 22.782], [-5.13, 6.462, 22.783], [-8.074, 6.196, 22.783], [-3.792, 9.139, 22.782], [-6.736, 8.872, 22.782], [2.168, 7.978, 25.087], [-0.508, 2.626, 25.087], [-3.453, 2.358, 25.087], [-2.382, 10.119, 25.087], [0.83, 5.302, 25.087], [-2.114, 5.034, 25.087], [-5.058, 4.767, 25.087], [-8.002, 4.499, 25.087], [-10.946, 4.231, 25.087], [-0.776, 7.711, 25.087], [-3.72, 7.444, 25.087], [-6.664, 7.176, 25.087], [-9.608, 6.909, 25.087], [-5.326, 9.852, 25.087], [-8.27, 9.584, 25.087], [-8.35, 11.278, 27.391], [-11.026, 5.925, 27.392], [-1.926, 1.643, 27.391], [-0.856, 9.405, 27.393], [-9.688, 8.601, 27.392], [-0.588, 4.319, 27.392], [-3.532, 4.052, 27.391], [-6.477, 3.785, 27.391], [-9.421, 3.517, 27.392], [0.75, 6.996, 27.392], [-2.194, 6.729, 27.392], [-5.139, 6.462, 27.392], [-8.083, 6.194, 27.392], [-3.801, 9.138, 27.393], [-6.745, 8.87, 27.393], [-0.4, 0.93, 28.57], [0.937, 3.606, 28.572], [-2.007, 3.338, 28.571], [-4.952, 3.072, 28.571], [2.276, 6.283, 28.571], [-0.669, 6.015, 28.571], [-3.613, 5.749, 28.57], [-6.558, 5.482, 28.571], [-9.501, 5.213, 28.571], [0.67, 8.692, 28.571], [-2.276, 8.426, 28.573], [-5.22, 8.158, 28.573], [-8.164, 7.89, 28.573], [-7.896, 2.805, 28.572], [-6.825, 10.566, 28.572], [2.196, 7.98, 29.752], [-0.482, 2.626, 29.756], [-3.427, 2.361, 29.756], [-2.358, 10.125, 29.757], [0.857, 5.302, 29.755], [-2.089, 5.035, 29.754], [-5.033, 4.77, 29.752], [-7.976, 4.502, 29.754], [-10.919, 4.233, 29.754], [-0.75, 7.713, 29.755], [-3.696, 7.446, 29.756], [-6.639, 7.178, 29.757], [-9.582, 6.908, 29.758], [-5.301, 9.856, 29.758], [-8.243, 9.586, 29.757], [-8.313, 11.287, 32.068], [-11.0, 5.92, 32.066], [-1.902, 1.644, 32.059], [-0.833, 9.42, 32.05], [-9.657, 8.608, 32.066], [-0.564, 4.323, 32.061], [-3.514, 4.071, 32.065], [-6.446, 3.813, 32.071], [-9.387, 3.533, 32.076], [0.789, 6.998, 32.052], [-2.172, 6.727, 32.05], [-5.119, 6.464, 32.064], [-8.052, 6.197, 32.069], [-3.78, 9.153, 32.061], [-6.717, 8.88, 32.074]]}, "structure_relaxed_in_r2scan": {"lattice_angstrom": [[4.015, 8.029, 0.0], [-12.044, 4.015, 0.0], [1.4, 0.93, 50.116]], "species": ["Ti", "Ti", "Ti", "Ti", "Ti", "Ti", "Ti", "Ti", "Ti", "Ti", "Ti", "Ti", "Ti", "Ti", "Ti", "C", "C", "C", "C", "C", "C", "C", "C", "C", "C", "C", "C", "C", "C", "C", "Ti", "Ti", "Ti", "Ti", "Ti", "Ti", "Ti", "Ti", "Ti", "Ti", "Ti", "Ti", "Ti", "Ti", "Ti", "As", "As", "As", "As", "As", "As", "As", "As", "As", "Al", "Al", "Al", "Al", "Al", "Al", "Al", "As", "As", "As", "As", "As", "As", "As", "Ga", "Ga", "Ga", "Ga", "Ga", "Ga", "Ga", "As", "As", "As", "As", "As", "As", "As", "Al", "Al", "Al", "Al", "Al", "Al", "Al", "As", "As", "As", "As", "As", "As", "As", "Ga", "Ga", "Ga", "Ga", "Ga", "Ga", "Ga", "As", "As", "As", "As", "As", "As", "As", "Al", "Al", "Al", "Al", "Al", "Al", "Al", "As", "As", "As", "As", "As", "As", "As", "Ga", "Ga", "Ga", "Ga", "Ga", "Ga", "Ga", "As", "As", "As", "As", "As", "As", "As", "Al", "Al", "Al", "Al", "Al", "Al", "Al", "As", "As", "As", "As", "As", "As", "As", "Ga", "Ga", "Ga", "Ga", "Ga", "Ga", "Ga", "Ti", "As", "As", "As", "As", "As", "As", "As", "Ti", "Ti", "Ti", "Ti", "Ti", "Ti", "Ti", "Ti", "Ti", "Ti", "Ti", "Ti", "Ti", "Ti", "Ti", "C", "C", "C", "C", "C", "C", "C", "C", "C", "C", "C", "C", "C", "C", "C", "Ti", "Ti", "Ti", "Ti", "Ti", "Ti", "Ti", "Ti", "Ti", "Ti", "Ti", "Ti", "Ti", "Ti", "Ti", "Al", "Al", "Al", "Al", "Al", "Al", "Al", "Al", "Al", "Al", "Al", "Al", "Al", "Al", "Al", "Ti", "Ti", "Ti", "Ti", "Ti", "Ti", "Ti", "Ti", "Ti", "Ti", "Ti", "Ti", "Ti", "Ti", "Ti", "C", "C", "C", "C", "C", "C", "C", "C", "C", "C", "C", "C", "C", "C", "C", "Ti", "Ti", "Ti", "Ti", "Ti", "Ti", "Ti", "Ti", "Ti", "Ti", "Ti", "Ti", "Ti", "Ti", "Ti", "Al", "Al", "Al", "Al", "Al", "Al", "Al", "Al", "Al", "Al", "Al", "Al", "Al", "Al", "Al", "Ti", "Ti", "Ti", "Ti", "Ti", "Ti", "Ti", "Ti", "Ti", "Ti", "Ti", "Ti", "Ti", "Ti", "Ti", "C", "C", "C", "C", "C", "C", "C", "C", "C", "C", "C", "C", "C", "C", "C", "Ti", "Ti", "Ti", "Ti", "Ti", "Ti", "Ti", "Ti", "Ti", "Ti", "Ti", "Ti", "Ti", "Ti", "Ti", "Al", "Al", "Al", "Al", "Al", "Al", "Al", "Al", "Al", "Al", "Al", "Al", "Al", "Al", "Al"], "cartesian_positions_angstrom": [[-2.139, 6.75, -15.814], [-0.822, 9.471, -15.794], [-5.105, 6.487, -15.797], [-3.774, 9.23, -15.8], [-10.985, 5.957, -15.79], [-1.884, 1.668, -15.787], [-0.536, 4.368, -15.777], [-3.496, 4.104, -15.781], [-6.714, 8.935, -15.762], [0.804, 7.026, -15.767], [-8.04, 6.234, -15.776], [-9.647, 8.664, -15.744], [-8.301, 11.31, -15.751], [-9.359, 3.573, -15.756], [-6.436, 3.852, -15.747], [-3.675, 7.49, -14.705], [-0.728, 7.758, -14.647], [-6.619, 7.226, -14.62], [-0.46, 2.647, -14.616], [-9.568, 6.96, -14.607], [-3.414, 2.389, -14.603], [2.225, 8.016, -14.586], [-2.066, 5.072, -14.576], [-6.363, 2.164, -14.568], [-10.895, 4.272, -14.581], [0.86, 5.344, -14.526], [-5.282, 9.917, -14.539], [-8.237, 9.624, -14.506], [-5.012, 4.82, -14.537], [-7.954, 4.562, -14.52], [-2.276, 8.46, -13.539], [-5.156, 8.18, -13.49], [-1.981, 3.354, -13.475], [0.932, 3.631, -13.419], [-8.143, 7.904, -13.396], [-9.507, 5.292, -13.419], [0.669, 8.72, -13.418], [-4.908, 3.119, -13.396], [-6.785, 10.616, -13.388], [-3.58, 5.82, -13.412], [-0.684, 6.087, -13.377], [-0.362, 0.969, -13.378], [-6.537, 5.578, -13.37], [2.275, 6.335, -13.345], [-7.869, 2.888, -13.326], [-3.656, 7.788, -11.443], [-0.607, 4.186, -11.392], [-3.381, 3.983, -11.391], [-9.949, 3.914, -11.349], [-0.901, 8.168, -11.367], [2.258, 8.095, -11.343], [-6.411, 3.901, -11.331], [-9.699, 8.226, -11.307], [-6.575, 7.971, -11.304], [-2.036, 6.05, -10.226], [-2.015, 2.211, -10.087], [-10.009, 6.06, -10.016], [-1.92, 9.945, -9.93], [-6.102, 5.937, -9.896], [-6.081, 9.968, -9.886], [2.023, 6.159, -9.823], [-0.006, 2.064, -8.605], [-3.985, 5.986, -8.569], [-0.085, 6.081, -8.547], [-3.996, 9.945, -8.56], [-3.948, 2.036, -8.489], [-8.082, 5.994, -8.483], [-8.029, 10.083, -8.424], [0.01, 4.064, -7.14], [-3.998, 4.035, -7.082], [0.001, 8.041, -7.087], [-4.024, 7.962, -7.104], [0.005, 0.086, -7.086], [-8.036, 3.951, -7.107], [-8.045, 8.022, -7.063], [-10.033, 4.017, -5.67], [1.988, 4.016, -5.669], [-6.025, 4.01, -5.68], [-6.022, 8.023, -5.669], [2.01, 8.041, -5.667], [-1.984, 4.019, -5.673], [-2.017, 8.03, -5.67], [-6.022, 10.037, -4.256], [-10.037, 6.022, -4.256], [-6.022, 2.007, -4.256], [-6.022, 6.022, -4.256], [2.007, 6.022, -4.256], [-2.007, 2.007, -4.256], [-2.007, 6.022, -4.256], [-4.015, 10.037, -2.844], [-8.029, 6.022, -2.844], [-4.015, 2.007, -2.844], [-4.015, 6.022, -2.844], [-8.029, 10.037, -2.844], [0.0, 2.007, -2.844], [0.0, 6.022, -2.844], [-8.029, 4.015, -1.422], [-8.029, 8.029, -1.422], [-4.015, 4.015, -1.422], [-4.015, 8.029, -1.422], [0.0, 0.0, -1.422], [0.0, 4.015, -1.422], [0.0, 8.029, -1.422], [-10.037, 4.015, 0.0], [2.007, 4.015, 0.0], [-6.022, 4.015, 0.0], [-6.022, 8.029, 0.0], [2.007, 8.029, 0.0], [-2.007, 4.015, 0.0], [-2.007, 8.029, 0.0], [-6.022, 10.037, 1.411], [-10.037, 6.022, 1.411], [-6.022, 2.007, 1.411], [-6.022, 6.022, 1.411], [2.007, 6.022, 1.411], [-2.007, 2.007, 1.411], [-2.007, 6.022, 1.411], [-4.015, 10.037, 2.822], [-8.029, 6.022, 2.822], [-4.015, 2.007, 2.822], [-4.015, 6.022, 2.822], [-8.029, 10.037, 2.822], [0.0, 2.007, 2.822], [0.0, 6.022, 2.822], [-8.029, 4.015, 4.245], [-8.029, 8.029, 4.245], [-4.015, 4.015, 4.245], [-4.015, 8.029, 4.245], [0.0, 0.0, 4.245], [0.0, 4.015, 4.245], [0.0, 8.029, 4.245], [-10.039, 3.99, 5.664], [2.004, 4.006, 5.659], [-6.018, 3.999, 5.674], [-6.004, 8.055, 5.709], [1.998, 8.021, 5.654], [-2.013, 4.048, 5.644], [-2.009, 8.096, 5.693], [-2.061, 2.026, 7.007], [-9.934, 6.0, 7.053], [-1.979, 6.064, 7.044], [1.967, 6.012, 7.059], [-6.082, 6.007, 7.079], [-5.954, 10.067, 7.17], [-2.064, 10.082, 7.198], [-0.017, 2.076, 8.332], [-3.983, 6.026, 8.416], [-8.02, 5.59, 8.506], [-8.06, 9.968, 8.435], [-3.998, 1.986, 8.518], [-0.01, 6.014, 8.533], [-4.027, 10.14, 8.777], [-0.16, 0.074, 9.633], [-8.053, 7.62, 9.65], [-3.837, 4.048, 9.809], [-4.045, 7.962, 9.889], [0.0, 3.958, 9.901], [-0.031, 8.019, 9.978], [-7.989, 3.125, 11.19], [-8.31, 9.629, 11.218], [2.051, 7.978, 11.335], [-6.1, 7.959, 11.358], [-10.102, 7.646, 11.379], [-1.95, 3.884, 11.391], [-2.04, 8.135, 11.378], [-10.675, 4.061, 11.482], [-5.49, 4.505, 11.476], [-8.07, 6.219, 13.405], [-1.901, 1.686, 13.389], [-10.986, 5.949, 13.415], [-5.169, 6.444, 13.41], [-0.899, 9.415, 13.397], [-3.811, 9.108, 13.409], [0.818, 6.964, 13.406], [-3.574, 4.016, 13.429], [-8.323, 11.284, 13.476], [-2.199, 6.664, 13.436], [-0.53, 4.268, 13.463], [-9.388, 3.469, 13.498], [-6.551, 3.743, 13.498], [-6.759, 8.891, 13.552], [-9.639, 8.641, 13.578], [0.673, 8.69, 14.514], [-9.483, 5.216, 14.585], [-0.392, 0.955, 14.588], [-6.569, 5.474, 14.597], [-3.635, 5.709, 14.577], [-0.654, 5.993, 14.556], [-2.273, 8.395, 14.602], [-1.999, 3.345, 14.628], [-5.207, 8.135, 14.654], [-4.978, 3.046, 14.624], [-8.143, 7.869, 14.694], [0.966, 3.604, 14.691], [2.284, 6.313, 14.689], [-6.816, 10.581, 14.7], [-7.905, 2.748, 14.703], [-0.726, 7.697, 15.756], [-3.426, 2.337, 15.774], [-3.683, 7.41, 15.795], [2.19, 8.019, 15.792], [-7.978, 4.499, 15.83], [-0.474, 2.621, 15.81], [-5.044, 4.75, 15.797], [-10.913, 4.262, 15.818], [-2.089, 5.028, 15.784], [-6.617, 7.149, 15.836], [-9.567, 6.89, 15.842], [-2.348, 10.077, 15.82], [0.841, 5.317, 15.84], [-5.295, 9.825, 15.856], [-8.246, 9.6, 15.888], [-8.295, 11.309, 18.119], [-10.973, 5.936, 18.126], [-1.878, 1.662, 18.109], [-0.786, 9.4, 18.099], [-9.645, 8.601, 18.131], [-0.548, 4.324, 18.114], [-3.479, 4.05, 18.094], [-6.424, 3.779, 18.11], [-9.368, 3.528, 18.121], [0.813, 7.017, 18.105], [-2.118, 6.737, 18.092], [-5.073, 6.456, 18.112], [-8.021, 6.192, 18.126], [-3.743, 9.122, 18.12], [-6.691, 8.86, 18.137], [2.197, 7.98, 20.42], [-0.479, 2.625, 20.421], [-3.424, 2.356, 20.416], [-2.352, 10.116, 20.417], [0.858, 5.303, 20.418], [-2.086, 5.033, 20.416], [-5.03, 4.763, 20.418], [-7.973, 4.496, 20.419], [-10.916, 4.232, 20.424], [-0.746, 7.71, 20.418], [-3.69, 7.44, 20.418], [-6.635, 7.172, 20.423], [-9.578, 6.906, 20.423], [-5.295, 9.85, 20.422], [-8.242, 9.584, 20.418], [-0.397, 0.929, 21.599], [0.941, 3.606, 21.598], [-2.003, 3.337, 21.595], [-4.947, 3.068, 21.596], [2.279, 6.282, 21.597], [-0.666, 6.014, 21.594], [-3.609, 5.744, 21.595], [-6.552, 5.476, 21.599], [-9.496, 5.21, 21.602], [0.673, 8.69, 21.596], [-2.27, 8.421, 21.596], [-5.213, 8.153, 21.598], [-8.158, 7.887, 21.6], [-7.889, 2.8, 21.598], [-6.82, 10.563, 21.599], [-8.344, 11.276, 22.774], [-11.02, 5.924, 22.776], [-1.922, 1.642, 22.773], [-0.85, 9.402, 22.773], [-9.682, 8.6, 22.774], [-0.583, 4.318, 22.772], [-3.526, 4.049, 22.772], [-6.469, 3.78, 22.774], [-9.413, 3.513, 22.775], [0.755, 6.994, 22.773], [-2.188, 6.725, 22.772], [-5.131, 6.456, 22.774], [-8.074, 6.19, 22.776], [-3.792, 9.133, 22.774], [-6.737, 8.867, 22.774], [2.149, 7.97, 25.081], [-0.528, 2.618, 25.08], [-3.472, 2.349, 25.08], [-2.401, 10.111, 25.081], [0.811, 5.293, 25.08], [-2.134, 5.026, 25.079], [-5.078, 4.758, 25.08], [-8.021, 4.491, 25.081], [-10.965, 4.223, 25.081], [-0.795, 7.703, 25.08], [-3.738, 7.435, 25.08], [-6.682, 7.167, 25.081], [-9.627, 6.9, 25.08], [-5.345, 9.843, 25.081], [-8.29, 9.576, 25.081], [-8.345, 11.277, 27.387], [-11.022, 5.923, 27.386], [-1.921, 1.641, 27.387], [-0.851, 9.404, 27.388], [-9.684, 8.6, 27.388], [-0.583, 4.318, 27.387], [-3.528, 4.05, 27.386], [-6.472, 3.783, 27.387], [-9.416, 3.515, 27.388], [0.755, 6.994, 27.387], [-2.19, 6.727, 27.387], [-5.134, 6.46, 27.387], [-8.078, 6.192, 27.387], [-3.796, 9.137, 27.388], [-6.74, 8.869, 27.388], [-0.398, 0.929, 28.563], [0.94, 3.605, 28.564], [-2.004, 3.337, 28.564], [-4.949, 3.071, 28.563], [2.278, 6.282, 28.564], [-0.666, 6.014, 28.562], [-3.61, 5.748, 28.562], [-6.555, 5.48, 28.562], [-9.498, 5.212, 28.563], [0.672, 8.692, 28.564], [-2.273, 8.425, 28.564], [-5.217, 8.156, 28.564], [-8.161, 7.888, 28.564], [-7.894, 2.803, 28.564], [-6.823, 10.564, 28.565], [2.197, 7.979, 29.741], [-0.481, 2.624, 29.743], [-3.426, 2.359, 29.742], [-2.356, 10.122, 29.743], [0.857, 5.301, 29.742], [-2.087, 5.034, 29.74], [-5.032, 4.768, 29.739], [-7.975, 4.5, 29.742], [-10.918, 4.232, 29.742], [-0.748, 7.711, 29.739], [-3.694, 7.444, 29.741], [-6.638, 7.176, 29.744], [-9.581, 6.907, 29.744], [-5.3, 9.853, 29.745], [-8.244, 9.585, 29.743], [-8.286, 11.289, 32.055], [-10.977, 5.922, 32.045], [-1.882, 1.643, 32.045], [-0.81, 9.417, 32.036], [-9.629, 8.61, 32.051], [-0.534, 4.328, 32.048], [-3.488, 4.074, 32.047], [-6.42, 3.817, 32.048], [-9.355, 3.533, 32.057], [0.817, 6.996, 32.037], [-2.147, 6.727, 32.031], [-5.098, 6.465, 32.041], [-8.028, 6.199, 32.043], [-3.762, 9.149, 32.046], [-6.695, 8.88, 32.058]]}}], "notes_on_the_results": {"notes": ["the search could add or remove atoms at the chemical potentials given, as if from a reservoir, and the interface energy includes what that gained; had the two crystals been their only source, with pure elements left over or the alloy's proportions shifted, the same cells would give 1.09 J/m², or less if those elements reacted in turn", "along (001) this ordered alloy is a stack of pure planes, and the search tried only three of each face's four endings, so which parent compound's layer meets the contact, and a surplus of up to a plane, may come from that limit or from only a slight preference"]}, "run_times": ["structure search with the learned potential PET-MAD, 2 runs (283 to 347 atoms): 953 to 1,828 s each on 16 vCPUs (AMD EPYC, Intel Xeon).", "r²SCAN relaxation in our DFT code, 2 runs (283 to 347 atoms): 378 to 836 s each on 60 vCPUs (Intel Xeon).", "r²SCAN single point in our DFT code (283 atoms): 2,933 s on 60 vCPUs (Intel Xeon).", "r²SCAN single point in our DFT code (347 atoms): 589 s on 60 vCPUs (Intel Xeon)."]}